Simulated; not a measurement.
{"formula": "Ag2Nb(S2)(P2S6)", "space_group": "Pnma", "property": "a calculation that gave no result", "of": "each d shell's own U and V, and the gap and moments with them", "method": {"name": "linear response for U and V in r²SCAN, starting from the crystal as relaxed in r²SCAN", "program": "dft", "settings": {"element": "Nb"}, "in_general": "U, the repulsion within a d shell, and V, that with the ligands' p shells, come from their occupations' response to shifted levels, self-consistently in r²SCAN, on the ground state's structure and magnetic order. A U belongs to its functional and orbitals, here the 2+ ions'. Gaps missed measured ones by 0.4 eV on average in chlorides, bromides and chalcogenides, and 1 in oxides. MnF₂'s is over 3 eV too narrow. The DFT code calculates the states, their responses and each U and V. Our own scripts take means, gaps and orbitals' shares from its outputs, and the middle of any V that it gives only as a range."}, "notes": ["Its times may leave out other runs that it had begun."], "structure": {"cell": {"a": 12.395, "b": 26.633, "c": 6.813}, "sites": [["Ag", "8d", 0.0819, 0.0552, -0.0039], ["Ag", "8d", 0.1559, 0.0395, 0.5436], ["Nb", "8d", 0.1385, 0.696, 0.9753], ["P", "8d", 0.1128, 0.6064, 0.3172], ["P", "8d", 0.1646, 0.6073, 0.6352], ["S", "4c", 0.0268, 0.25, 0.049], ["S", "4c", 0.1963, 0.25, 0.5051], ["S", "4c", 0.2911, 0.25, 0.7453], ["S", "4c", 0.4335, 0.25, 0.2084], ["S", "8d", 0.0136, 0.6644, 0.2591], ["S", "8d", 0.0284, 0.6215, 0.7892], ["S", "8d", 0.0373, 0.538, 0.2902], ["S", "8d", 0.2469, 0.541, 0.6813], ["S", "8d", 0.2373, 0.166, 0.1872], ["S", "8d", 0.2475, 0.6206, 0.1576]], "relaxed_in": "r²SCAN", "starting_structure": "a measured one from the Crystallography Open Database"}, "notes_on_the_results": {"notes": ["The calculation needed more memory than a run is given here."]}, "run_times": {"this_calculation": ["r²SCAN+U+V self-consistent Hubbard parameters by DFPT with ground states and bands, out of memory (104 atoms, 2 k-points, 2-point q-mesh): 27 min on 60 vCPUs (AMD EPYC)."]}}